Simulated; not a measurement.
{"formula": "Ti2Co3Ge", "space_group": "P6_3/mmc", "property": "magnetic moments under pressure", "method": {"name": "r²SCAN, from cells of slightly less and more volume with the shape and atoms relaxed, at 0 K", "program": "dft", "known_error": "In our tests of r²SCAN on three strongly magnetic metals, the net moment's fall with pressure was within 12% of the measured one in two of them, but three times too small in YFe₂, and in 29 crystals whose d ln m/d ln V was 1 or more, another meta-GGA found no magnetic order in half, and typically differed by a factor of two in the rest."}, "notes": ["The remaining notes are on the crystal's structure and ground state.", "r²SCAN puts the magnetic metals Cr, Fe and Co too low in energy beside many of their compounds, so one that has been made can seem unstable, most of all where that element is among its competing phases."], "caution": "The crystal's structure or ground state is in some doubt; see the notes after the results.", "values": {"log_moment_slope_with_log_volume": 23.4, "hydrostatic_bulk_modulus_GPa": 177}, "structure": {"cell": {"a": 4.819, "c": 7.459}, "sites": [["Ti", "4f", "1/3", "2/3", 0.062], ["Co", "6h", 0.827, 0.654, 0.25], ["Ge", "2a", 0, 0, 0]], "relaxed_in": "r²SCAN", "starting_structure": "a calculated one from the Alexandria database"}, "ground_state": {"method": "r²SCAN", "program": "dft", "energy_above_hull_meV_per_atom": 123, "magnetic_order": "ferrimagnetic", "kind_of_order_is_decided_in_this_method": false}, "notes_on_the_results": {"notes": ["With 0.5% less and more volume (steps of 0.005 in ln V), and the shape and atoms relaxed, in the same magnetic order, the pressure changes by +0.915 and −0.858 GPa, which is a bulk modulus of 177 GPa. Each 1% of volume changes a by 0.30% and c by 0.40%.", "The integral of the spin density's size, which is 0.31 μB per atom, changes by −11.05% when squeezed and by +12.36% when stretched, so d ln m/d ln V is 23.41. The net moment changes by −0.0489 and +0.0554 μB per formula unit.", "The usual steps of 2%, with a looser tolerance on the forces, were set aside, since their pressures changed unevenly. That may be the crystal's own response, in which case these results hold only for small changes of volume, or it may be numerical, as where a run ends in a higher electronic state.", "Its elastic constants, which are themselves uncertain, give a hydrostatic bulk modulus that differs by over 5%, so the modulus and any slopes are rough.", "The three cells that give the values were all relaxed in the DFT code. The run times, inputs and messages also cover those of the larger steps.", "The remaining notes are on the crystal's structure and ground state.", "The magnetic order is undecided, since the lowest states are too close to rank with confidence. DFT often gives a metal weak moments that the real one lacks, so this one's may not be real."]}, "run_times": {"this_property": ["r²SCAN relaxation in a fixed cell, 9 runs (12 atoms, 700 k-points, spin-polarised): from 21 s (3 steps) to 41 s (4 steps) on 16 vCPUs, summing to 4.2 min.", "r²SCAN relaxation in a fixed cell, 5 runs (12 atoms, 700 k-points, spin-polarised): from 3.1 min (1 step) to 3.9 min (4 steps) on 4 vCPUs (Intel Xeon), summing to 18 min.", "Together these used 2.3 vCPU-hours."]}}